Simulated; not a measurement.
{"formula": "PrVGe3", "space_group": "P6_3/mmc", "property": "surface energy and work function", "of": {"face": "(1 0 -1 1)", "terminations": ["half a plane of Ge, with V at 0.21 Å beneath it as cut", "half a plane of Ge, with Ge at 1.20 Å beneath it as cut"]}, "method": {"name": "r²SCAN on a slab", "program": "our DFT code", "known_error": "In our r²SCAN tests on four faces of Fe and Ni, work functions were 0.25 to 1.0 eV too low, and Fe's mean surface energy matched measurement; other magnets' are untested."}, "notes": ["The slab was started in the crystal's magnetic order, and no other was tried at the face.", "The surface stress is rough: in our test on one face of a metal, it went from 0.8 to 1.9 N/m with the mesh and the thickness.", "The moments are sizes, for each element's outermost atoms, however deep those lie. Each is within a sphere whose radius is about 0.4 of its atom's shortest bond, so a change in that bond at the face changes the value by that alone.", "The cut leaves half of one plane on each side, and a face that ends in a whole plane can have very different values.", "The cut breaks 20.3 Pr–Ge (3.14 to 3.24 Å), 6.1 Ge–Ge (2.55 Å), 6.1 V–Ge (2.57 Å) and 2.0 V–V (2.89 Å) bonds per nm², for the two new faces together.", "The slab's two sides differ, so its energy and stress are their means, and any pair of numbers is in the order of the terminations.", "The slab is bare and stoichiometric. A learned potential (PET-OMat) chose its cut and starting positions, from which r²SCAN relaxed it, with its middle held. A reconstruction may have been missed, and no other thickness was tried.", "The remaining notes are on the crystal's structure and ground state.", "Pr is calculated as trivalent, with its 4f electrons held in the core, so their moment and levels are left out. Its PAW file is pslibrary's, regenerated with an added f projector that was set by agreement with VASP.", "r²SCAN can give a metal moments that are too large, or that the real one lacks, and can choose the wrong order."], "structure": {"cell": {"a": 6.236, "c": 5.776}, "sites": [["Pr", "2c", "1/3", "2/3", 0.25], ["V", "2a", 0, 0, 0], ["Ge", "6h", 0.803, 0.606, 0.25]], "relaxed_in": "r²SCAN", "starting_structure": "a calculated one from the Materials Project", "slab": {"atoms": 60, "thickness_A": 11.8, "surface_cell": {"a": 8.5, "b": 12.25, "gamma": 71.3}}}, "values": {"mean_surface_energy_J_per_m2": 1.32, "work_function_eV": [4.66, 4.35], "mean_tensile_surface_stress_averaged_over_directions_N_per_m": 1.6, "outer_atoms_move_out_from_slab_middle_A": [{"Ge": 0.01}, {"Ge": -0.1}], "moment_within_spheres_of_topmost_atoms_μB": [{"V": 1.5}, {"V": 1.33}], "their_moment_within_spheres_in_the_crystal_μB": [{"V": 1.56}, {"V": 1.56}]}, "ground_state": {"method": "r²SCAN", "program": "our DFT code", "energy_above_hull_meV_per_atom": 0, "magnetic_order_without_4f_moments": "antiferromagnetic"}, "notes_on_the_results": {"notes": ["Another cut of this face gives 1.25 J/m², as the mean of its two sides."]}, "run_times": {"this_property": ["The learned potential PET-OMat, first guess at the structure, which DFT may not use (10 atoms): 15 s on 4 vCPUs (AMD EPYC).", "The learned potential PET-OMat, screening and relaxations of candidate slabs, 3 runs (at most 96 atoms): from 31 s (1 face) to 2.6 min (12 faces) on 16 vCPUs (AMD EPYC), summing to 4.2 min.", "Our DFT code, r²SCAN relaxation in a fixed cell, 5 runs (spin-polarised, cell with vacuum): from 80 s (20 atoms, 36 k-points, 5 steps) to 12 min (60 atoms, 15 k-points, 6 steps) on 16 vCPUs (Intel Xeon), summing to 28 min.", "Our DFT code, r²SCAN single point, 10 runs (spin-polarised): from 42 s (10 atoms, 972 k-points) to 15 min (60 atoms, 35 k-points, cell with vacuum) on 16 vCPUs (Intel Xeon), summing to 38 min.", "Together these used 19 vCPU-hours.", "These runs were for 5 cuts of its faces together."]}}